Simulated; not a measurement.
{"formula": "Sr2GaSbP", "space_group": "P2_1/m", "property": "electric field gradients and quadrupole couplings", "method": {"name": "r²SCAN+rVV10", "program": "dft", "known_error": "In our tests on 74 crystals, 83 quadrupole couplings of various elements lay typically 10% from the measured ones, and within 25% four times in five, though small ones can be far off."}, "notes": ["The gradients are for atoms at rest. Vzz is the tensor's principal value of largest size. A coupling is the size of eQVzz/h, for the isotope's tabulated quadrupole moment Q (Stone, IAEA, INDC(NDS)-0833, 2021). A site's number counts its element's sites in the structure's order.", "Spin–orbit coupling is left out, which can move the gradients at and beside Sb. In our tests it moved some heavy elements' by next to nothing, and Bi's in Bi₂Se₃ by over half."], "caution": "Some of these results are doubtful; see the notes after them.", "values": {"sites": {"Sr1": {"Vzz_1e21_V_per_m2": 7.44, "asymmetry": 0.09, "isotope": "87Sr", "quadrupole_coupling_size_MHz": 54.9, "highest_NQR_line_MHz": 9.14}, "Sr2": {"Vzz_1e21_V_per_m2": -2.57, "asymmetry": 0.84, "isotope": "87Sr", "quadrupole_coupling_size_MHz": 18.9, "highest_NQR_line_MHz": 2.97}, "Ga": {"Vzz_1e21_V_per_m2": -5.96, "asymmetry": 0.04, "isotope": "69Ga", "quadrupole_coupling_size_MHz": 24.6, "highest_NQR_line_MHz": 12.3}, "Sb": {"Vzz_1e21_V_per_m2": -15.7, "asymmetry": 0.88, "Vzz_axis": "at 80° to its shortest bond (to Ga)", "isotope": "121Sb", "quadrupole_coupling_size_MHz": 207, "highest_NQR_line_MHz": 55.8}, "P": {"Vzz_1e21_V_per_m2": 5.89, "asymmetry": 0.59}}}, "structure": {"cell": {"a": 7.364, "b": 4.377, "c": 9.718, "beta": 107.31}, "sites": [["Sr", "2e", 0.2117, 0.25, 0.3958], ["Sr", "2e", 0.2341, 0.25, 0.9805], ["Ga", "2e", 0.5088, 0.25, 0.7732], ["Sb", "2e", 0.7054, 0.25, 0.3124], ["P", "2e", 0.8302, 0.25, 0.8176]], "relaxed_in": "r²SCAN+rVV10", "starting_structure": "a calculated one from the Alexandria database"}, "ground_state": {"method": "r²SCAN+rVV10", "program": "dft", "energy_above_hull_meV_per_atom": 96, "magnetic_order": "none"}, "notes_on_the_results": {"notes": ["By Löwdin's projections, Sb's p orbital along the axis of Vzz holds 1.36 electrons, and the two across it 1.13 each on average. These counts move charge from anions to cations, so they compare only between sites with like neighbours, and to about 0.03 electron. In our tests such counts followed large changes of a gradient, but not always those of about 10%.", "At Sr1, Sr2, Ga and P, a coarser mesh of k-points may change the gradient by up to a quarter, or by 0.04 × 10²¹ V/m² where it is small.", "Where the asymmetry is near 1, Vzz's sign and axis say little."]}, "run_times": {"this_property": ["r²SCAN+rVV10 single point with electric field gradients, 2 runs (10 atoms): 18 s (630 k-points) and 43 s (1,408 k-points) on 16 vCPUs (AMD EPYC).", "r²SCAN+rVV10 single point (10 atoms, 288 k-points): 19 s on 16 vCPUs (AMD EPYC).", "Together these used 21 vCPU-minutes."]}}